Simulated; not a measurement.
{"formula": "PrTbO2Br2", "space_group": "P4mm", "property": "effective masses", "method": {"name": "r²SCAN+rVV10 without spin–orbit coupling or phonons, as the bare bands' conductivity masses, averaged over each edge's carriers at 300 K", "program": "Our DFT code and BoltzTraP2 26.3.1", "known_error": "We have no test with 4f electrons in the core, and in our tests against HSE06 with spin–orbit coupling, r²SCAN's mean masses were 8% off for the electrons of 12 semiconductors and 13% off for the holes of nine, which were mostly too light."}, "notes": ["A carrier's mass is the harmonic mean over directions.", "The distance to the next band is the least at one k-point, among the states within 0.1 eV of the edge.", "Real 4f levels, which are left out, can lie within the gap, and then take the place of a band edge.", "The remaining notes are on the crystal's structure and ground state.", "Pr and Tb are calculated as trivalent, with their 4f electrons held in the core, so those moments and levels are left out. Their PAW files are pslibrary's, regenerated with an added f projector that was set by agreement with VASP.", "The gap in r²SCAN+rVV10 is usually too narrow, unless a real 4f level lies inside it."], "values": {"electron_mass_mₑ": 0.65, "electron_masses_by_direction_mₑ": {"in the ab plane": 0.6, "along c": 0.76}, "electron_density_of_states_mass_mₑ": 0.64, "effective_density_of_conduction_states_at_300_K_per_cm3": 1.3e+19, "conduction_bottom_at": "Γ", "distance_to_the_next_conduction_band_eV": 0.24, "hole_mass_mₑ": 1.9, "hole_masses_by_direction_mₑ": {"in the ab plane": 2.1, "along c": 1.5}, "hole_density_of_states_mass_mₑ": 5.7, "effective_density_of_valence_states_at_300_K_per_cm3": 3.4e+20, "valence_top_at": "Γ", "distance_to_the_next_valence_band_eV": 0.0}, "structure": {"cell": {"a": 3.96, "c": 7.845}, "sites": [["Pr", "1a", 0, 0, 0], ["Tb", "1b", 0.5, 0.5, 0.2988], ["O", "2c", 0.5, 0, 0.1614], ["Br", "1a", 0, 0, 0.503], ["Br", "1b", 0.5, 0.5, 0.8035]], "relaxed_in": "r²SCAN+rVV10", "starting_structure": "a calculated one from the Open Quantum Materials Database"}, "ground_state": {"method": "r²SCAN+rVV10", "program": "our DFT code", "energy_above_hull_meV_per_atom": 17, "magnetic_order_without_4f_moments": "none"}, "notes_on_the_results": {"notes": ["The remaining notes are on the crystal's structure and ground state.", "Pr's filled 4f level can really lie above the anions' bands, and narrow the gap greatly. Tb's filled 4f level can really lie above the anions' bands, and narrow the gap greatly."]}, "run_times": {"this_property": ["Our DFT code, r²SCAN+rVV10 single point with band energies, 2 runs (6 atoms, 64 k-points): 12 s (bands at 42 k-points) and 21 s (bands at 56 k-points) on 4 vCPUs (Intel Xeon).", "Our DFT code, r²SCAN+rVV10 single point with band energies, 4 runs (6 atoms, 64 k-points): from 6 s (bands at 218 k-points) to 11 s (bands at 320 k-points) on 16 vCPUs (Intel Xeon), summing to 37 s.", "BoltzTraP2, band interpolation and Boltzmann transport (6 atoms, 5 bands, 542 irreducible k-points): 22 s on 4 vCPUs (AMD EPYC).", "Together these used 14 vCPU-minutes."]}}